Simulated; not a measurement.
{"formula": "Sr2AgO2F", "space_group": "R-3m", "property": "spin–orbit splittings at the band edges", "method": {"name": "r²SCAN with spin–orbit coupling", "program": "dft", "known_error": "In our tests on 11 semiconductors with no atom heavier than tellurium, r²SCAN's split-off energies were typically 5% under the measured ones (in Carrier and Wei, arXiv:cond-mat/0403409), while its gaps are usually too narrow, and its spin splittings have had only one test against measurement (Sakano et al., arXiv:1205.3005)."}, "notes": ["The bands, and so the gap, were made self-consistent with spin–orbit coupling, with no atom moved.", "The crystal has an inversion, which with time reversal keeps every level twofold, so no band's spins are split.", "Coordinates of k are in the reciprocal axes of the conventional cell.", "The remaining notes are on the crystal's structure and ground state.", "r²SCAN puts Cu's and Ag's filled d levels too high, so such a compound's gap is typically 0.8 to 1.5 eV too narrow, and can close."], "structure": {"cell": {"a": 3.905, "c": 26.203}, "sites": [["Ag", "3a", 0, 0, 0], ["Sr", "6c", 0, 0, 0.2283], ["O", "6c", 0, 0, 0.0778], ["F", "3b", 0, 0, 0.5]], "relaxed_in": "r²SCAN", "starting_structure": "a guess, made by putting other elements into a structure that a learned potential had relaxed, and scaling its cell"}, "values": {"r²SCAN_gap_without_the_coupling_eV": 2.97, "r²SCAN_gap_with_the_coupling_eV": 2.91, "valence_top_at": "zone-boundary point k = (0.5, 0, 0.5)", "conduction_bottom_at": "Γ", "valence_spin_splitting_meV": 0, "valence_spin_splitting_coefficient_α_eV_Å": 0, "conduction_spin_splitting_meV": 0, "conduction_spin_splitting_coefficient_α_eV_Å": 0}, "ground_state": {"method": "r²SCAN", "program": "dft", "energy_above_hull_meV_per_atom": 84, "magnetic_order": "none"}, "notes_on_the_results": {"notes": ["Without the coupling, neither edge is a threefold level that lies clear of the other bands, so no split-off energy is given."]}, "run_times": {"this_property": ["r²SCAN+SOC single point with band energies (6 atoms, 100 k-points, with a search for the band edges over many further k-points): 14 s on 16 vCPUs (AMD EPYC)."]}}